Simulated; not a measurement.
{"formula": "Pt4Sn5", "space_group": "P6_3/mmc", "property": "relaxed structure and formation energy", "method": {"name": "r²SCAN", "program": "our DFT code", "known_error": "On alloys and other crystals with few anions or none in our tests, it missed measured formation enthalpies by 0.05 eV per atom and volumes by 1.5% on average. Its competing phases and elements may have used any of our builds. Put on one zero, their energies agreed within 0.13 meV per atom in nine of ten, but about one magnetic run in fifty ended in another state."}, "notes": ["A learned potential took the relaxation's first steps, and DFT finished it. No distortion of lower symmetry was looked for, except any that an order of spins or orbitals brings, so the crystal may be unstable against one.", "The values with spin–orbit coupling rest on a further run, with no atom moved. All the others leave it out. In our tests on six compounds, our DFT code and VASP differed by 0.01 eV per atom on average in the coupling's effect on the formation energy.", "The hull is built from a list of measured and predicted phases of these elements, in the same method. Most of those were relaxed by a learned potential and then loosely by DFT, which in a few left the potential's cell as it was.", "In our tests the cohesive energies of 22 transition metals missed by 0.4 eV per atom on average, and a compound carries its elements' errors in proportion.", "The states at the Fermi level are averaged over about 0.1 eV.", "A label such as Pt1 counts that element's sites, in the structure's order.", "The formation energy is relative to fcc Pt and grey Sn.", "Our list of phases has no other structure of this formula, so none was compared.", "r²SCAN puts grey tin, the reference for Sn, about 0.1 eV per atom too far below white tin, the metal (against the real difference in Mehl et al., arXiv:2010.07168). So a metal's formation energy can be about 0.1 eV too high for each Sn atom, as our fit to measured intermetallics also finds, with a wide scatter. That changes its energy above the hull only where elemental Sn is a competing phase."], "structure": {"cell": {"a": 4.259, "c": 24.129}, "sites": [["Pt", "4f", "1/3", "2/3", 0.5798], ["Pt", "4f", "1/3", "2/3", 0.694], ["Sn", "2c", "1/3", "2/3", 0.25], ["Sn", "4e", 0, 0, 0.1409], ["Sn", "4f", "1/3", "2/3", 0.0387]], "relaxed_in": "r²SCAN", "before_relaxation": {"source": "a calculated one from the Open Quantum Materials Database", "space_group": "P6_3/mmc", "cell": {"a": 4.292, "c": 24.315}, "sites": [["Pt", "4f", "1/3", "2/3", 0.5802], ["Pt", "4f", "1/3", "2/3", 0.694], ["Sn", "2c", "1/3", "2/3", 0.25], ["Sn", "4e", 0, 0, 0.1407], ["Sn", "4f", "1/3", "2/3", 0.0386]]}}, "values": {"formation_energy_eV_per_atom": -0.538, "energy_above_hull_meV_per_atom": 16, "cohesive_energy_eV_per_atom": 4.87, "band_gap_eV": 0.0, "states_at_fermi_level_per_eV_per_atom": 0.31, "unenhanced_sommerfeld_coefficient_mJ_per_K2_per_mol_of_atoms": 0.73, "density_g_per_cm3": 12.04, "volume_Å3_per_atom": 21.06, "magnetic_order": "none", "formation_energy_with_spin_orbit_eV_per_atom": -0.508, "band_gap_with_spin_orbit_eV": 0.0, "states_at_fermi_level_with_spin_orbit_per_eV_per_atom": 0.31, "dimensions_of_bonding": 3, "is_polar": false, "nearest_neighbours_Å": {"Pt–Sn": 2.65, "Pt–Pt": 2.7}, "neighbours": {"Pt1": "7 Sn (3 at 2.65, 1 at 2.86 and 3 at 2.87 Å) and 1 Pt at 2.76 Å", "Pt2": "2 Pt at 2.70 and 2.76 Å and 6 Sn (3 at 2.77 and 3 at 2.81 Å)", "Sn1": "6 Pt at 2.81 Å", "Sn2": "6 Pt (3 at 2.77 and 3 at 2.87 Å) and 3 Sn at 3.48 Å", "Sn3": "4 Pt (3 at 2.65 and 1 at 2.86 Å) and 6 Sn (3 at 3.09 and 3 at 3.48 Å)"}, "lowest_mixture_of_other_formulas": [{"formula": "Pt2Sn3", "space_group": "P6_3/mmc", "share_of_atoms": 0.556, "formation_energy_eV_per_atom": -0.511, "structure_is_from": "the Materials Project"}, {"formula": "PtSn", "space_group": "P6_3/mmc", "share_of_atoms": 0.444, "formation_energy_eV_per_atom": -0.607, "structure_is_from": "the Materials Project"}], "energy_above_that_mixture_meV_per_atom": 16}, "notes_on_the_results": {"notes": ["The relaxed crystal is itself among the listed phases, one from OQMD.", "No lower state came from starting with parallel spins."]}, "run_times": {"relaxation_and_ground_state": ["The learned potential PET-MAD, first guess at the structure, which DFT may not use (18 atoms): 15 s on 4 vCPUs (Intel Xeon).", "Our DFT code, r²SCAN single point, 5 runs (18 atoms): from 18 s (27 k-points, spin-polarised) to 77 s (128 k-points, spin-polarised, light settings) on 4 vCPUs, summing to 4.2 min.", "Our DFT code, r²SCAN relaxation, 2 runs (18 atoms): 43 s (162 k-points, 5 steps) and 91 s (288 k-points, 4 steps) on 4 vCPUs (Intel Xeon).", "Our DFT code, r²SCAN single point with band energies (18 atoms, 162 k-points, bands at 78 k-points): 91 s on 4 vCPUs (Intel Xeon Platinum 8375C).", "Our DFT code, r²SCAN single point with density of states (18 atoms, 98 k-points, 784-point k-mesh for the density of states): 31 s on 4 vCPUs (AMD EPYC 9R45).", "Our DFT code, r²SCAN+SOC single point with density of states (18 atoms, 98 k-points, 784-point k-mesh for the density of states): 5 s on one H100 GPU.", "Together these used 35 vCPU-minutes and 5 s of an H100."]}}